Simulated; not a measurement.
{"formula": "Mn3Fe2RhAs3", "space_group": "Amm2", "property": "orbital make-up of the electronic states", "method": {"name": "r²SCAN, with Löwdin's projections of the states", "program": "our DFT code", "known_error": "In our tests on 61 crystals, our DFT code and VASP agreed within 0.05 eV on a centre and 1 point on a share nine times in ten, but another choice of orbitals often changes a share by 10 to 60% of itself, and typically moves a centre by 0.1 eV, or by 0.3 for an early metal's d and 0.7 for a metal's p."}, "notes": ["Our DFT code projects the states on free atoms' orbitals, made orthogonal by Löwdin's method, and our own script averages over energy, so counts and shares are approximate.", "A shell's centre is the mean energy of the middle 80% of its filled states, over all its element's atoms, and its marks are the means around their 10% and 90% points. Its count includes its share of the bonds, so a formally empty shell has one too.", "Energies are from the Fermi level, and states are counted down to −12 eV, or −17 for As 4s and As 4p. A shell may have gaps between its marks, so its centre is a mean and needn't be a level. Weight in a distant band can pull a mark far out, and the centre too.", "Densities of states are of both spins, and are converged to about 5%, except beside narrow peaks and in dips. Those at the Fermi level are averaged over about 0.1 eV, so beside a steep edge they take in its tail.", "The rest of the states lies in shells that aren't named, such as most elements' outer s, or in no orbital, as between the atoms. Most metals' empty p shells aren't projected on, so their neighbours' counts and shares take in part of that weight.", "The remaining notes are on the crystal's structure and ground state.", "r²SCAN puts the magnetic metals Cr, Fe and Co too low in energy beside many of their compounds, so one that has been made can seem unstable, most of all where that element is among its competing phases.", "r²SCAN can give a metal moments that are too large, or that the real one lacks, and can choose the wrong order.", "r²SCAN's large moments on Mn made several metals' volumes over 5% too large in our tests."], "values": {"filled_shells": {"Mn 3d": {"electrons_per_atom": 5.6, "centre_eV": -3.1, "lower_mark_eV": -5.0, "upper_mark_eV": -1.3}, "Fe 3d": {"electrons_per_atom": 7.0, "centre_eV": -2.18, "lower_mark_eV": -4.6, "upper_mark_eV": -0.6}, "Rh 4d": {"electrons_per_atom": 8.4, "centre_eV": -3.22, "lower_mark_eV": -5.8, "upper_mark_eV": -1.3}, "As 4s": {"electrons_per_atom": 1.6, "centre_eV": -12.76, "lower_mark_eV": -13.7, "upper_mark_eV": -8.0}, "As 4p": {"electrons_per_atom": 3.9, "centre_eV": -5.15, "lower_mark_eV": -7.2, "upper_mark_eV": -1.9}}, "states_at_the_fermi_level_per_eV_per_atom": 0.38, "mean_states_per_eV_per_atom_in_ranges_from_the_fermi_level": {"−1.5 to 0 eV": 0.63, "−0.3 to 0 eV": 0.44, "0 to 0.3 eV": 0.41, "0 to 1.5 eV": 0.65}, "shares_at_the_fermi_level_percent": {"Fe 3d": 31, "Mn 3d": 27, "As 4p": 21, "Rh 4d": 11, "As 4s": 3, "the rest": 7}, "states_at_the_fermi_level_per_eV_per_atom_of_its_element": {"Mn 3d": 0.3, "Fe 3d": 0.53, "Rh 4d": 0.39, "As 4s": 0.034, "As 4p": 0.23}}, "structure": {"cell": {"a": 3.463, "b": 11.145, "c": 6.496}, "sites": [["Mn", "2a", 0, 0, 0], ["Mn", "4d", 0, 0.2077, 0.4085], ["Fe", "4e", 0.5, 0.1282, 0.7375], ["Rh", "2b", 0.5, 0, 0.3513], ["As", "2a", 0, 0, 0.614], ["As", "4e", 0.5, 0.1676, 0.1063]], "relaxed_in": "r²SCAN", "starting_structure": "a calculated one, made by putting other elements into a structure from the Materials Project or the Crystallography Open Database and relaxing it with the learned potential PET-OMat"}, "ground_state": {"method": "r²SCAN", "program": "our DFT code", "energy_above_hull_meV_per_atom": 57, "magnetic_order": "ferromagnetic"}, "notes_on_the_results": {"notes": ["Within 1.5 eV of the Fermi level the density of states, per eV and atom and averaged over about 0.1 eV, is highest (1.13) at the lower end of that range. Within 1.5 eV of the Fermi level it is lowest (0.36) at +0.05 eV."]}, "run_times": {"this_property": ["Our DFT code, r²SCAN single point with density of states (9 atoms, 490 k-points, 2,736-point k-mesh for the density of states, spin-polarised): 2.3 min on 16 vCPUs (AMD EPYC)."]}}